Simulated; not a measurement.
{"formula": "SrPtGe", "space_group": "P-6m2", "property": "optical response and colour of a metal", "method": {"name": "r²SCAN", "program": "dft", "known_error": "In our tests on 21 metals, its reflectance near 633 nm missed the measured one by 4 percentage points in the median, but by 19 to 28 in copper, TiN and AuAl₂, and in an earlier test by 38 in VN."}, "notes": ["The spectrum is that of independent particles, without local fields or spin–orbit coupling. The free electrons' damping isn't calculated, but taken as 0.1 eV. The transitions between bands are smeared by 0.1 eV, and their lifetimes, which would smooth peaks and dips, are left out.", "The lowest plasmon is taken as the first energy at which ε₁ rises through zero with an ε₂ under 2, or under 5 if that zero is sharp. The strongest peak of energy loss can lie far higher. Over 8 eV ε₁ often grazes zero, so the plasmon can be many eV wide, and another zero could have counted. Its energy hasn't been tested against measurement."], "values": {"unscreened_plasma_energy_of_free_electrons_eV": 5.43, "least_unscreened_plasma_energy_over_polarisations_eV": 2.92, "polarisation_of_plasmon_and_onset": "across c", "lowest_plasmon_eV": 12.6, "interband_onset_eV": null, "reflectance_percent": {"450 nm": 59, "550 nm": 62, "633 nm": 58, "650 nm": 57}, "permittivity_at_633_nm": {"ε1": -11, "ε2": 9.8}, "dip_in_reflectance": {"wavelength_nm": 400, "reflectance_percent": 33}, "interband_ε2": {"0.5 eV": 20, "0.75 eV": 7.5, "1 eV": 11, "1.25 eV": 5.7, "1.5 eV": 16, "2 eV": 8.4, "3 eV": 5.0, "5 eV": 5.2}, "plasmonic_quality_−ε1/ε2_at_633_nm": 1.1, "colour_CIELAB": {"L*": 82, "a*": -5, "b*": 3, "C*": 6}, "sunlight_absorbed_by_an_opaque_piece_percent": 41, "daylight_through_a_10_nm_film_percent": 44, "width_of_hyperbolic_range_eV": 1.01, "absorption_of_a_small_sphere_in_water_um2_per_um3": {"400 to 700 nm": 28, "700 to 1350 nm": 7.3}, "mean_interband_ε2_from_800_to_2500_nm": 9.9}, "structure": {"cell": {"a": 4.263, "c": 4.598}, "sites": [["Sr", "1a", 0, 0, 0], ["Pt", "1d", "1/3", "2/3", 0.5], ["Ge", "1f", "2/3", "1/3", 0.5]], "relaxed_in": "r²SCAN", "starting_structure": "a calculated one from the Alexandria database"}, "ground_state": {"method": "r²SCAN", "program": "dft", "energy_above_hull_meV_per_atom": 85, "magnetic_order": "none"}, "notes_on_the_results": {"notes": ["A reflectance is a flat surface's at normal incidence, and the colour is that of its mirror reflection in daylight. They and ε are means over polarisations. The film is free-standing, and the sunlight is AM1.5G. The sphere is far smaller than the wavelength, and a value for a range is a mean over photon energy. The dip is the lowest clear local minimum from 390 to 750 nm, and its place is only rough.", "The crystal is so anisotropic that the film is calculated from the whole tensor of ε, and not from its mean. The film's value is the daylight that passes through flat grains which are much wider than the wavelength, averaged over all their orientations, for unpolarised light that falls face on. A single crystal 10 nm thick would pass 26 to 57%, depending on its orientation. A film whose grains are far smaller than its thickness would pass 43%, by Bruggeman's effective medium. We haven't tested either model of the grains against a measured film, and grains of a size between them can give a value outside both.", "The free electrons' plasma energy is 5.43 eV (6.3 across c and 2.9 along c). The plasmon is given for light polarised across c, where the crystal conducts best. That polarisation's ε₁ first rises through zero at 3.93 eV, but with an ε₂ of 2.9 that is too damped to count as a plasmon. With such a loss a zero counts only if its width is under a fifth of its energy, and this one's width is 0.82 eV. The lowest zero that is sharp, or has little loss, is the plasmon at 12.60 eV. By axis, the lowest plasmons are: none under 8 eV (a zero at 3.93 eV is too damped) across c and 1.12 eV along c.", "Up to 8 eV, the mean ε₂ of the transitions between bands has local peaks of 19 at 1.6 eV, 5.9 at 3.4 eV and 5.4 at 5.1 eV. For light polarised across c, the ε₂ of the transitions between bands is already over 1 at 0.3 eV, the lowest energy that is looked at, so no onset is given. A clear window, in which it stays under 1 just above the plasmon, is looked for only where the plasmon lies under 5 eV.", "At 633 nm, by axis, ε is −19 + 14i across c and 6.0 + 1.3i along c. Depending on the polarisation, it reflects 78% across c and 18% along c, a contrast of 60 points.", "Between 0.5 and 5 eV, a small sphere of it in water absorbs with its most prominent peak at 2.85 eV, where its cross-section for each volume is 87 μm² per μm³ and ε is −3.6 + 2.4i for the polarisation that absorbs most. The sphere's plasmon needs ε₁ near −3.5 and a small ε₂.", "From 1.86 eV to 2.87 eV the crystal is hyperbolic: ε₁ is negative for one polarisation and positive for another, and in both larger in size than ε₂. The loss matters least at 2.44 eV, where ε is −9.7 + 4.0i across c and 9.9 + 2.2i along c. Its lower end is set by the negative ε₁, and just beyond it ε is −20 + 20i across c. Its upper end is set by the positive ε₁, and just beyond it ε is 9.0 + 9.2i along c.", "The remaining notes are on the crystal's structure and ground state.", "The crystal lies 85 meV per atom above another structure of this formula, one from the Materials Project in space group P2_13."]}, "run_times": {"this_property": ["r²SCAN single point with independent-particle optics (3 atoms, 10×10×10 k-mesh, 53 bands, k·p interpolation between the k-points): 47 s on 4 vCPUs (Intel Xeon)."]}}